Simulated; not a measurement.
{"title": "Ga dissolved in Hf", "series": ["Ga in elemental metals, on the host's site", "Guests in Hf, on the host's site"], "method": "Plane-wave PAW DFT in our DFT code, in a neutral periodic cell of the ideal crystal, of fixed size, at 0 K, with no zero-point energy or spin–orbit coupling. The learned potential PET-MAD-S 1.6 proposed starting structures, and gives none of the values. r²SCAN relaxed them with quicker settings: a 2×2×2 k-mesh, a smearing of 0.2 eV, coarser grids, larger cores for a host's late metals, and plane waves that fade out around 390 eV. r²SCAN's energies are single points at those structures, on a 5×5×5 mesh (interpolated from a coarser one) with that cutoff at 390 eV and a search for lower electronic and magnetic states, and are extrapolated from a smearing of 0.1 eV to none. PBEsol, RPBE and optB86b-vdW gave single points on the coarse mesh, with spin only where r²SCAN has moments and with those structures stretched to each one's own lattice, and take r²SCAN's correction for the mesh.", "definitions": "A solution energy is that of putting one guest atom in the crystal, and is positive where that costs energy. The guest comes from orthorhombic (α) Ga. A removed host atom joins the host. A relaxation volume is by how much the defect would swell the crystal at a fixed shape (which the bulk modulus also assumes), from the cell's pressure. The strain energy is roughly what that swelling would take off the solution energy, and hasn't been taken off. A route's highest saddle includes the making of any vacancy, and so is its activation energy in equilibrium, along its easiest direction. Routes and sites that aren't listed aren't compared, and may be lower.", "known_errors": "These solution energies haven't been checked against measurements. In metals, solutes' activation energies by vacancies were on average 6% off the measured ones, and their differences 74%. That misses our mark for the differences. In tests, a final mesh 1.6 times as dense moved 9 solution energies by 0.03 eV on average (0.9% of their size, and 0.06 eV at most). Cells of twice the size moved 15 solution energies by 0.05 eV on average (1.4% of their size, and 0.19 eV at most). VASP in our DFT code's place moved 9 solution energies by 0.01 eV on average (0.3% of their size, and 0.03 eV at most).", "host": {"name": "Hf", "structure": "hexagonal close-packed", "space_group": "P6_3/mmc (194)", "r²SCAN lattice constants, Å": [3.199, 3.199, 5.047], "r²SCAN bulk modulus, GPa": 110, "supercell": "96 sites, at least 12.79 Å from their images"}, "sites": {"on the Hf site": {"solution energy, eV": {"r²SCAN": -0.61, "PBEsol": -0.66, "RPBE": -0.5, "optB86b-vdW": -0.59}, "agreement": "r²SCAN, PBEsol, RPBE and optB86b-vdW put it from -0.66 to -0.50 eV, a spread of 26% of r²SCAN's value.", "in r²SCAN": {"guest's nearest atoms' distances, Å": {"Hf": [3.07, 3.07, 3.07, 3.08, 3.08, 3.08, 3.15, 3.15, 3.15, 3.15, 3.15, 3.16]}, "guest's moment, μB": 0.0, "relaxation volume, Å³": -8.2, "those distances in the perfect crystal, Å": {"Hf": [3.13, 3.13, 3.13, 3.13, 3.13, 3.13, 3.2, 3.2, 3.2, 3.2, 3.2, 3.2]}, "guest's distance from the site, Å": 0.0, "largest move of a host atom, Å": 0.06, "strain energy of the fixed cell, eV": 0.01, "atoms around the guest (x y z from it, Å)": "Hf 0.00 1.80 -2.49; Hf 0.00 1.80 2.49; Hf -1.56 -0.90 -2.49; Hf -1.56 -0.91 2.49; Hf 1.56 -0.91 -2.49; Hf 1.57 -0.90 2.50; Hf 1.55 -2.74 0.00; Hf 1.60 2.71 0.00; Hf -3.15 0.03 0.00; Hf 3.15 0.03 0.00; Hf -1.55 -2.75 0.00; Hf -1.61 2.72 0.00"}}}, "compared": {"each route's highest saddle over the guest on its lowest site, eV": {"by vacancies": {"r²SCAN": 3.36, "PBEsol": 3.14, "RPBE": 3.02, "optB86b-vdW": 3.09}}}, "run_times": ["r²SCAN relaxation of the perfect supercell, in our DFT code (96 atoms): 105 s on 16 vCPUs (AMD EPYC).", "r²SCAN single points at the full cutoff, on the fine mesh with a search for lower electronic states, and on the coarse mesh, in our DFT code (96 atoms): 1,167 s on 32 vCPUs (AMD EPYC).", "single points in PBEsol, RPBE, optB86b-vdW, in our DFT code (96 atoms): 333 s on 8 vCPUs (AMD EPYC).", "relaxations of a reference crystal or molecule in each functional, in our DFT code, 4 runs (2 to 8 atoms): 8 to 217 s each on 8 vCPUs (AMD EPYC, Intel Xeon).", "a search for single sites' forms with the learned potential PET-MAD-S 1.6, which only proposes structures (96 atoms): 50 s on 4 vCPUs (AMD EPYC).", "r²SCAN relaxations of one site, in our DFT code (96 atoms): 369 s on 8 vCPUs (AMD EPYC 9755).", "r²SCAN single points at the full cutoff, on the fine mesh with a search for lower electronic states, and on the coarse mesh, in our DFT code (96 atoms): 52 s on one H100.", "single points in PBEsol, RPBE, optB86b-vdW, in our DFT code (96 atoms): 21 s on one H100."]}